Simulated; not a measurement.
{"formula": "Cr3GeC", "space_group": "Cmcm", "property": "surface energy and work function", "of": {"face": "(0 1 0)", "termination": "Ge, with 2 Cr at 1.40 Å beneath it as cut"}, "method": {"name": "r²SCAN on a slab", "program": "dft", "known_error": "In our r²SCAN tests on four faces of Fe and Ni, work functions were 0.25 to 1.0 eV too low, and Fe's mean surface energy matched measurement; other magnets' are untested."}, "notes": ["The slab was started in the crystal's magnetic order, and no other was tried at the face.", "The surface stress is rough: in our test on one face of a metal, it went from 0.8 to 1.9 N/m with the mesh and the thickness.", "The moments are sizes, for each element's outermost atoms, however deep those lie. Each is within a sphere whose radius is about 0.4 of its atom's shortest bond, so a change in that bond at the face changes the value by that alone.", "The cut isn't flat, but goes round some atoms.", "The cut breaks 35.3 Cr–Ge (2.59 to 2.61 Å) and 17.6 Cr–Cr (3.03 Å) bonds per nm², for the two new faces together.", "The slab is bare and stoichiometric. A learned potential (PET-OMat) chose its cut and starting positions, from which r²SCAN relaxed it. A reconstruction may have been missed, and no other thickness was tried.", "The remaining notes are on the crystal's structure and ground state.", "r²SCAN can give a metal moments that are too large, or that the real one lacks, and can choose the wrong order."], "values": {"surface_energy_J_per_m2": 1.94, "work_function_eV": 4.7, "tensile_surface_stress_averaged_over_directions_N_per_m": -0.6, "outer_atoms_move_out_from_slab_middle_A": {"Ge": -0.2}, "moment_within_spheres_of_topmost_atoms_μB": {"Cr": 2.1}, "their_moment_within_spheres_in_the_crystal_μB": {"Cr": 1.7}}, "structure": {"cell": {"a": 2.879, "b": 10.41, "c": 7.877}, "sites": [["Cr", "4c", 0, 0.0318, 0.25], ["Cr", "8f", 0, 0.3734, 0.0465], ["Ge", "4c", 0, 0.739, 0.25], ["C", "4a", 0, 0, 0]], "relaxed_in": "r²SCAN", "starting_structure": "a calculated one from the Materials Project", "slab": {"atoms": 20, "thickness_A": 10.4, "surface_cell": {"a": 2.88, "b": 7.88, "gamma": 90.0}}}, "ground_state": {"method": "r²SCAN", "program": "dft", "energy_above_hull_meV_per_atom": 0, "magnetic_order": "antiferromagnetic"}, "run_times": {"this_property": ["The learned potential PET-OMat, first guess at the structure, which DFT may not use (20 atoms): 10 s on 4 vCPUs (Intel Xeon).", "The learned potential PET-OMat, screening and relaxations of candidate slabs, 4 runs: from 60 s (at most 96 atoms, 1 face) to 2.8 min (at most 116 atoms, 6 faces) on 16 vCPUs, summing to 7.5 min.", "r²SCAN relaxation in a fixed cell, 3 runs (spin-polarised, cell with vacuum): from 48 s (20 atoms, 65 k-points, 7 steps) to 3.0 min (100 atoms, 15 k-points, 8 steps) on 16 vCPUs (AMD EPYC), summing to 6.4 min.", "r²SCAN single point, 6 runs (spin-polarised): from 45 s (20 atoms, 133 k-points, cell with vacuum) to 4.8 min (100 atoms, 28 k-points, cell with vacuum) on 16 vCPUs (AMD EPYC), summing to 12 min.", "Together these used 6.9 vCPU-hours.", "These runs were for 3 cuts of its faces together."]}}